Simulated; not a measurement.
{"formula": "K2NiMnS4", "space_group": "Fddd", "property": "relaxed structure and formation energy", "method": {"name": "r²SCAN", "program": "dft", "known_error": "On magnetic metals in our tests, it missed measured formation enthalpies by 0.08 eV per atom and volumes by 2% on average. Its competing phases and elements may have used any of our builds. Put on one zero, their energies agreed within 0.13 meV per atom in nine of ten, but about one magnetic run in fifty ended in another state."}, "notes": ["A learned potential took the relaxation's first steps, and DFT finished it. No distortion of lower symmetry was looked for, except any that an order of spins or orbitals brings, so the crystal may be unstable against one.", "The hull is built from a list of measured and predicted phases of these elements, in the same method. Most of those were relaxed by a learned potential and then loosely by DFT, which in a few left the potential's cell as it was.", "In our tests the cohesive energies of 22 transition metals missed by 0.4 eV per atom on average, and a compound carries its elements' errors in proportion.", "The states at the Fermi level are averaged over about 0.1 eV.", "Our list of phases has no other structure of this formula, so none was compared.", "Without a U, r²SCAN can turn an insulating sulfide or selenide with moments into a metal, as r²SCAN did GaV₄S₈ in our tests, though most such metals had no gap in HSE06 either.", "r²SCAN can give a metal moments that are too large, or that the real one lacks, and can choose the wrong order."], "values": {"formation_energy_eV_per_atom": -0.967, "energy_above_hull_meV_per_atom": 53, "cohesive_energy_eV_per_atom": 3.64, "band_gap_eV": 0.0, "states_at_fermi_level_per_eV_per_atom": 0.34, "unenhanced_sommerfeld_coefficient_mJ_per_K2_per_mol_of_atoms": 0.81, "density_g_per_cm3": 2.73, "volume_Å3_per_atom": 24.37, "magnetic_order": "antiferromagnetic", "kind_of_order_is_decided_in_this_method": true, "net_moment_μB_per_formula_unit": 0.0, "dimensions_of_bonding": 3, "is_polar": false, "nearest_neighbours_Å": {"Mn–S": 2.19, "Ni–S": 2.2, "K–S": 3.35}, "neighbours": {"K": "8 S at 3.35 to 3.44 Å", "Ni": "4 S at 2.20 Å and 2 Mn at 2.70 Å [NiS₄ tetrahedron, angles 104 to 113°]", "Mn": "4 S at 2.19 Å and 2 Ni at 2.70 Å [MnS₄ tetrahedron, angles 105 to 112°]", "S": "1 Mn at 2.19 Å, 1 Ni at 2.20 Å (Mn–S–Ni 76°) and 4 K at 3.35 to 3.44 Å"}, "shortest_distances_of_other_pairs_Å": {"K–Ni": 3.82, "K–Mn": 3.82}, "lowest_mixture_of_other_formulas": [{"formula": "K2Mn3S4", "space_group": "P2/c", "share_of_atoms": 0.375, "formation_energy_eV_per_atom": -1.301, "structure_is_from": "the Materials Project"}, {"formula": "K2Ni3S4", "space_group": "Fddd", "share_of_atoms": 0.3, "formation_energy_eV_per_atom": -0.868, "structure_is_from": "the Materials Project"}, {"formula": "K2S3", "space_group": "Cmc2_1", "share_of_atoms": 0.25, "formation_energy_eV_per_atom": -0.955, "structure_is_from": "the Materials Project"}, {"formula": "NiS2", "space_group": "Pa-3", "share_of_atoms": 0.075, "formation_energy_eV_per_atom": -0.429, "structure_is_from": "the Materials Project"}], "energy_above_that_mixture_meV_per_atom": 53}, "structure": {"origin_choice": 2, "cell": {"a": 5.393, "b": 12.778, "c": 22.633}, "sites": [["K", "16g", 0.125, 0.125, 0.304], ["Ni", "8a", 0.125, 0.125, 0.125], ["Mn", "8b", 0.125, 0.125, 0.625], ["S", "32h", 0.123, 0.2787, 0.8212]], "relaxed_in": "r²SCAN", "before_relaxation": {"source": "a calculated one from the Alexandria database", "space_group": "Fddd", "origin_choice": 2, "cell": {"a": 5.201, "b": 13.14, "c": 22.601}, "sites": [["K", "16g", 0.125, 0.125, 0.3043], ["Ni", "8a", 0.125, 0.125, 0.125], ["Mn", "8b", 0.125, 0.125, 0.625], ["S", "32h", 0.1152, 0.2803, 0.8206]]}}, "notes_on_the_results": {"notes": ["Through its 4 S, Ni shares edges with 2 Mn. Through its 4 S, Mn shares edges with 2 Ni. That count leaves out K.", "The formation energy is relative to bcc K, ferromagnetic fcc Ni, antiferromagnetic δ-Mn (lower in r²SCAN than its usual form) and orthorhombic S₈."]}, "run_times": {"relaxation_and_ground_state": ["The learned potential PET-OMat, first guess at the structure, which DFT may not use (16 atoms): 7 s on 4 vCPUs (Intel Xeon).", "r²SCAN single point (16 atoms, 30 k-points, spin-polarised): 94 s on 4 vCPUs (Intel Xeon).", "r²SCAN relaxation (16 atoms, 160 k-points, spin-polarised, 8 steps): 51 s on 16 vCPUs (Intel Xeon).", "r²SCAN single point, 18 runs: from 12 s (16 atoms, 162 k-points, light settings) to 1.9 min (32 atoms, 80 k-points, spin-polarised, light settings) on 16 vCPUs (Intel Xeon), summing to 14 min.", "r²SCAN single point with band energies (16 atoms, 320 k-points, bands at 130 k-points, spin-polarised): 50 s on 16 vCPUs (AMD EPYC).", "Together these used 4.3 vCPU-hours."]}}